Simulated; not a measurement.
{"formula": "ScNi2In2", "space_group": "P4/nmm", "property": "optical response and colour of a metal", "method": {"name": "r²SCAN", "program": "dft", "known_error": "In our tests on 21 metals, its reflectance near 633 nm missed the measured one by 4 percentage points in the median, but by 19 to 28 in copper, TiN and AuAl₂, and in an earlier test by 38 in VN."}, "notes": ["The spectrum is that of independent particles, without local fields or spin–orbit coupling. The free electrons' damping isn't calculated, but taken as 0.1 eV. The transitions between bands are smeared by 0.1 eV, and their lifetimes, which would smooth peaks and dips, are left out.", "A reflectance is a flat surface's at normal incidence, and the colour is that of its mirror reflection in daylight. They and ε are means over polarisations. The film is free-standing and has that mean ε, and the sunlight is AM1.5G. The sphere is far smaller than the wavelength, and a value for a range is a mean over photon energy. The dip is the lowest clear local minimum from 390 to 750 nm, and its place is only rough.", "The lowest plasmon is taken as the first energy at which ε₁ rises through zero with an ε₂ under 2, or under 5 if that zero is sharp. The strongest peak of energy loss can lie far higher. Over 8 eV ε₁ often grazes zero, so the plasmon can be many eV wide, and another zero could have counted. Its energy hasn't been tested against measurement."], "caution": "The crystal's structure or ground state is in some doubt; see the notes after the results.", "structure": {"origin_choice": 2, "cell": {"a": 3.942, "c": 11.649}, "sites": [["Sc", "2c", 0.25, 0.25, 0.2745], ["Ni", "2a", 0.75, 0.25, 0], ["Ni", "2c", 0.25, 0.25, 0.6508], ["In", "2b", 0.75, 0.25, 0.5], ["In", "2c", 0.25, 0.25, 0.8625]], "relaxed_in": "r²SCAN", "starting_structure": "a guess, made by putting other elements into a known structure and scaling its cell"}, "values": {"unscreened_plasma_energy_of_free_electrons_eV": 3.92, "least_unscreened_plasma_energy_over_polarisations_eV": 2.12, "polarisation_of_plasmon_and_onset": "across c", "lowest_plasmon_eV": 12.65, "interband_onset_eV": null, "reflectance_percent": {"450 nm": 51, "550 nm": 55, "633 nm": 56, "650 nm": 55}, "permittivity_at_633_nm": {"ε1": -2.4, "ε2": 20}, "dip_in_reflectance": {"wavelength_nm": 410, "reflectance_percent": 51}, "interband_ε2": {"0.5 eV": 85, "0.75 eV": 49, "1 eV": 45, "1.25 eV": 29, "1.5 eV": 19, "2 eV": 19, "3 eV": 13, "5 eV": 6.9}, "plasmonic_quality_−ε1/ε2_at_633_nm": 0.12, "colour_CIELAB": {"L*": 79, "a*": 1, "b*": 3, "C*": 3}, "sunlight_absorbed_by_an_opaque_piece_percent": 39, "daylight_through_a_10_nm_film_percent": 26, "width_of_hyperbolic_range_eV": 0.0, "absorption_of_a_small_sphere_in_water_um2_per_um3": {"400 to 700 nm": 17, "700 to 1350 nm": 5.7}, "mean_interband_ε2_from_800_to_2500_nm": 42}, "ground_state": {"method": "r²SCAN", "program": "dft", "energy_above_hull_meV_per_atom": 239, "magnetic_order": "none"}, "notes_on_the_results": {"notes": ["The free electrons' plasma energy is 3.92 eV (4.6 across c and 2.1 along c). The plasmon is given for light polarised across c, where the crystal conducts best. With the transitions between bands, the lowest plasmon lies at 12.65 eV, where that polarisation's ε₁ rises through zero and ε₂, with the free electrons' part, is 0.77.", "For light polarised across c, the ε₂ of the transitions between bands is already over 1 at 0.3 eV, the lowest energy that is looked at, so no onset is given. A clear window, in which it stays under 1 just above the plasmon, is looked for only where the plasmon lies under 5 eV.", "At 633 nm, depending on the polarisation, it reflects 58% across c and 52% along c, a contrast of 6 points.", "The absorption of a small sphere of it in water has no strong, clear peak between 0.5 and 5 eV, but rises to 72 μm² per μm³ by 5 eV. The sphere's plasmon needs ε₁ near −3.5 and a small ε₂.", "From 0.3 eV, the lowest energy that is looked at, to 0.95 eV, ε₁ is negative for one polarisation and positive for another, and that is the widest of several such stretches. But to count as hyperbolic it has to be larger in size than ε₂ in both, and no such range is 0.05 eV wide. Within that stretch it comes nearest at 0.30 eV, where ε is −132 + 138i across c and 55 + 107i along c.", "The remaining notes are on the crystal's structure and ground state.", "The crystal's relaxation moved far from the starting structure.", "Another structure of this formula, one from Alexandria in space group P-3m1, lies 226 meV per atom below the crystal."]}, "run_times": {"this_property": ["r²SCAN single point with independent-particle optics (10 atoms, 324 k-points, 162-point k-mesh for the optics, 160 bands, k·p interpolation between the k-points): 2.0 min on 4 vCPUs (Intel Xeon)."]}}